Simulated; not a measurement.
{"formula": "FeRhAl2", "space_group": "P4/mmm", "property": "plasma frequency and Fermi velocity", "method": {"name": "r²SCAN", "program": "The DFT code and BoltzTraP2 26.3.1", "known_error": "In our tests on 28 metals, its plasma frequencies missed the measured ones by 13% in the median and were mostly too high, most of all in the magnets Fe and FeSn, at 1.7 and 2.6 times the measured."}, "notes": ["BoltzTraP2 interpolated the bands from 195 irreducible k-points. The sums over the Fermi surface are at 300 K, without spin–orbit coupling. The plasma frequency is Drude's, unscreened. All electrons are taken to have one mean free path λ, which isn't calculated. Correlations that make electrons heavier are left out.", "These are the figures of the magnetic order that is given, and can change much with that order.", "The remaining notes are on the crystal's structure and ground state.", "r²SCAN puts the magnetic metals Cr, Fe and Co too low in energy beside many of their compounds, so one that has been made can seem unstable, most of all where that element is among its competing phases.", "r²SCAN can give a metal moments that are too large, or that the real one lacks, and can choose the wrong order."], "structure": {"cell": {"a": 4.255, "c": 2.85}, "sites": [["Fe", "1a", 0, 0, 0], ["Rh", "1c", 0.5, 0.5, 0], ["Al", "2e", 0, 0.5, 0.5]], "relaxed_in": "r²SCAN", "starting_structure": "a calculated one from the Open Quantum Materials Database"}, "values": {"plasma_frequency_eV": 3.2, "rms_fermi_velocity_1e5_m_per_s": 3.53, "resistivity_times_mean_free_path_1e-16_ohm_m2": 18.8, "lowest_plasma_frequency_eV": 3.15, "highest_plasma_frequency_eV": 3.23, "resistivity_times_mean_free_path_along_best_axis_1e-16_ohm_m2": 17.4, "resistivity_times_mean_free_path_along_worst_axis_1e-16_ohm_m2": 19.6}, "ground_state": {"method": "r²SCAN", "program": "dft", "energy_above_hull_meV_per_atom": 45, "magnetic_order": "antiferromagnetic"}, "notes_on_the_results": {"notes": ["The plasma frequency is 3.23 eV in the ab plane and 3.15 along c, with a root mean square of 3.20. On their own k-mesh, these sums have 0.41 states per eV and atom at the Fermi level.", "The resistivity times λ is 19.6 × 10⁻¹⁶ Ω m² in the ab plane and 17.4 along c, with a harmonic mean of 18.8.", "The remaining notes are on the crystal's structure and ground state.", "Another structure of this formula, one from the Materials Project in space group I4/mmm, lies 14 meV per atom below the crystal."]}, "run_times": {"this_property": ["r²SCAN single point with band energies, 3 runs (8 atoms, 2,048 k-points, spin-polarised): from 17 s (bands at 90 k-points) to 33 s (bands at 195 k-points) on 16 vCPUs, summing to 69 s.", "BoltzTraP2, band interpolation and Boltzmann transport, 2 runs (8 atoms, 8 bands): 5 s (90 irreducible k-points) and 6 s (195 irreducible k-points) on 4 vCPUs (AMD EPYC).", "Together these used 19 vCPU-minutes."]}}